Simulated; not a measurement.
{"formula": "La2Sc2Sn2O", "space_group": "I4/mmm", "property": "phonon-limited electrical resistivity", "method": {"name": "An attempt at harmonic phonons and their coupling to the electrons by linear response in r²SCAN, without spin–orbit coupling, and then at the Boltzmann equation, whose result our own script scales to the converged plasma energy", "program": "dft", "known_error": "In our tests it gave 0.35 to 1.6 times the measured resistivities of 37 compounds, and typically 0.85 times."}, "notes": ["The remaining notes are on the crystal's structure and ground state.", "r²SCAN can give a metal moments that are too large, or that the real one lacks, and can choose the wrong order."], "caution": "Some of these results are doubtful; see the notes after them.", "structure": {"cell": {"a": 4.473, "c": 17.102}, "sites": [["La", "4e", 0, 0, 0.1729], ["Sc", "4c", 0, 0.5, 0], ["Sn", "4e", 0, 0, 0.3767], ["O", "2a", 0, 0, 0]], "relaxed_in": "r²SCAN", "starting_structure": "a calculated one from the Alexandria database"}, "values": {"resistivity_300K_microohm_cm": null}, "ground_state": {"method": "r²SCAN", "program": "dft", "energy_above_hull_meV_per_atom": 0, "magnetic_order": "ferromagnetic", "kind_of_order_is_decided_in_this_method": false}, "notes_on_the_results": {"notes": ["No value is given. The ground state has moments, which a run in PBEsol didn't keep, and this calculation is of the crystal without them.", "The run for the linear response has 5.0 times as many states at the Fermi level as the ground state's, so its coupling could be that of another state. Relaxed again, its volume is 0.2% smaller and its cell's proportions change by 3%. The run's numbers follow all the same. They may be far off.", "The DFT code relaxed the crystal again in r²SCAN, where its volume is 0.2% smaller and its cell's proportions change by 3%. Linear response gave its harmonic phonons and their coupling to the electrons, on a mesh that stands for a supercell 13 Å wide. The electrons' smearing of 0.4 eV, with which the phonons were calculated, can hide a weak charge-density wave. For the sums over the Fermi surface, the phonons and their coupling were interpolated onto a much denser mesh.", "By the Boltzmann equation, phonons give a perfect crystal 141 μΩ cm at 300 K, as the inverse of its mean conductivity. It is 132 in the plane of a and b, and 165 along c.", "Carriers, in r²SCAN: a plasma energy of 2.23 eV, 1.63 states per eV per atom at the Fermi level, and a root mean square speed of 0.17 × 10⁶ m/s. The plasma energy is a root mean square over directions. It is 2.30 in the plane of a and b, and 2.09 along c. The density of states is averaged over much less than 0.1 eV, and a mean over that range differs from it.", "Scattering: λ = 0.60, and λ_tr = 0.84 with each collision counted by how much it turns the current. Half of λ_tr comes from phonons under 14.4 meV. The lifetime, by Drude's formula, is 6.95 fs.", "In μΩ cm, the resistivity is 1207 λ_tr over the square of the plasma energy in eV, times 0.96 for how fully 300 K excites the phonons, and times 0.73 for the rest: the current favours the states that scatter least, and the bands change within kT of the Fermi level. With only the temperature and the phonons' excitation changed, as in Ziman's formula, it rises by 0.362% per K at 300 K, and falls to 23.6 μΩ cm at 77 K, where that formula errs high. Half of the resistivity at 77 K comes from phonons under 11.0 meV.", "The mean free path, weighted by the current, is 2.01 nm. That is so short that a real crystal's resistivity would begin to saturate, below this value. A square wire 8 nm wide along a, the best of three directions at right angles, would have 160 μΩ cm, if its walls scatter every electron diffusely. Wires in other directions may differ: in our two tests on cubic metals, they gave up to 7% more in NiAl, and about twice as much in ReO₃.", "By Drude's formula, the resistivity is scaled from the plasma energy on the Fermi surface's mesh to the converged one. The mean free path isn't scaled, and its change with the mesh isn't given. With an eighth of the points on the mesh for the Fermi surface, the resistivity comes out within 1%, and the wire's differs by under 1%. The density of states on the mesh for the Fermi surface is 10% above the converged one, so λ is probably about as much too high. The figure that is given for the states at the Fermi level is the converged one, and not the mesh's. There were 2 runs, in which the phonons' mesh, the k-points and the Fermi surface's mesh stood for supercells of the following widths. At 13, 38 and 102 Å, the Fermi surface wasn't well resolved, and λ was 0.60. The run at 13, 38 and 153 Å gave this result. The phonons' own mesh wasn't refined. The phonons were calculated directly at none of the wavevectors that would double the primitive cell, so an instability there could be missed.", "The Fermi level lies on a narrow peak, where the density of states is 74% above its mean over about 0.2 eV either way. The smeared phonons don't feel that peak, and scattering would wash it out, so λ may be too high. Spin fluctuations are left out, and if they are strong here they would add to the resistivity."]}, "run_times": {"this_property": ["r²SCAN single point, 2 runs (7 atoms): 10 s (75 k-points) and 16 s (512 k-points) on 4 vCPUs (Intel Xeon).", "r²SCAN relaxation (7 atoms, 243 k-points, 6 steps): 29 s on 4 vCPUs (Intel Xeon).", "r²SCAN DFPT electron–phonon coupling with its ground state, Boltzmann resistivity and Eliashberg equations, 2 runs (7 atoms, 243 k-points, 9-point q-mesh): 41 min (4,608-point fine k- and q-mesh) and 55 min (15,552-point fine k- and q-mesh) on 60 vCPUs (Intel Xeon).", "Together these used 97 vCPU-hours."]}}